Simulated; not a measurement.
{"film": "amorphous In–Ga–Zn oxide (In:Ga:Zn = 10:1:1)", "defect": "one added H", "method": "Plane-wave PAW DFT in VASP 6.6.1, with the potentials In_d, Ga_d_GW, Zn, O and H, at 450 eV, in a periodic amorphous cell of about 72 metal atoms, made self-consistent at the one k-point (¼, ¼, ¼). Each run begins with a rough one in PBEsol, which in a charged cell gives a BRMIX warning, as it starts from neutral atoms. Every run is a single point at a structure that r²SCAN relaxed in our DFT code, in a cell that a learned potential had quenched. A defect's structure is a minimum from a search about one site. It needn't be the lowest there, nor its charge the stable one. The cell has one defect for about 100 O, and a uniform background cancels any charge. Its O are matched to the perfect film's by the least movement, which also names any vacant site, and a distance from the defect is from the nearest of that site and its H. The O K edge is the absorption of X-rays by one O's 1s electron, in the dipole approximation, as the mean of three polarisations. The cell is made self-consistent, without spin, with a whole 1s electron or half of one taken from that O and from the cell, in the meta-GGA r²SCAN or LAK. With that density held, the empty levels are found at four special k-points. A line's energy is its level, plus the cost in total energy of the whole hole in the same functional, plus one constant for each method, which puts crystalline ZnO's highest peak at 537.6 eV, the median of seven published spectra, which span 1.1 eV. Lines are Gaussians, 1 eV wide at half height, and there are no vibrations or excitations of a second electron. Everything is for 528 to 548 eV. The edge is where the cross-section first reaches 0.25 Mb, the mean energy is weighted by it, and a peak is a maximum that stands out by 3% of the highest. An initial-state shift is the depth of r²SCAN's 1s level with no hole, less the mean in the perfect cell. For that, the levels of the half of the atoms that lie furthest from the defect are aligned with the perfect cell's. The O is the hydroxyl's, or at a vacancy the one within 4 Å whose level the vacancy changes most, up or down. It's compared with the O at the same site of the perfect film. A film's spectrum would be the mean over all its O. The initial-state shifts aren't corrected for the charged defect's periodic images or background. In, Ga and Zn count as bonded to O within 2.65, 2.35 and 2.5 Å, and to H within 2.45, 2.2 and 2.25, and H to O within 1.3.", "film's_making": "The film is modelled by 7 cubic, periodic and stoichiometric cells of 177 atoms, with no surface and no hydrogen of their own. A learned potential cooled each from a melt, at 30 K/ps from 1,900 to 700 K, at no pressure. Most compositions were cooled more slowly, but those like this one then tend to crystallise. 1 more of this film's cells was dropped for beginning to crystallise. r²SCAN relaxed the cells to zero pressure, though a cube keeps a shear stress of about 1 GPa, and aged them: it put a vacancy (neutral, and +2) or a proton at each O, or a hydride beside each metal atom, relaxed, undid that and relaxed again, and kept any form that was over 0.04 eV lower with no O–O or metal–metal bond. A wider search can still find lower ones. A sputtered or ALD film isn't made so, and its structure may differ.", "known_errors": "At three sites in r²SCAN with a whole hole, a 3×3×3 mesh in place of the four k-points changed the cross-section by 1% on average, and moved the edge and peaks by at most 0.1 eV, though a faint peak can come or go. No larger cell was tried, and no second code has repeated a spectrum.", "lab_check": "Six measured peaks of crystalline β-Ga₂O₃, In₂O₃ and Mg(OH)₂ were compared with our nearest ones. On the scale that we had fixed beforehand, from the highest peaks of ZnO and MgO, r²SCAN's with a whole hole were 1.0 eV off on average, or 30% of the peaks' spacing, which misses our bar of 15%. That matched different peaks of MgO, so after seeing the spectra we set the scale here on ZnO alone. On it the miss is 0.5 eV (15%) with a whole hole in either functional, which is no fresh test. Half a hole does as well on the oxides, but gives no separate first peak in the hydroxide. The heights weren't checked, and we found no measured spectrum of a film like these or of a defect.", "series": "O K edges: added H atoms in amorphous In–Ga–Zn oxide (In:Ga:Zn = 10:1:1)", "cell": {"name": "cell 6, site 133", "atoms_with_no_defect": "In60 Ga6 Zn6 O105", "side_Å": 13.31, "film's_density_g/cm³": 6.57}, "charge": "+1", "hydrogen_is": "a hydroxyl", "atoms_within_4_Å_of_the_defect_or_described_below,_by_their_numbers_in_this_cell,_xyz_in_Å": "H 177: 0.00 0.00 0.00; O 112: -0.69 0.03 -0.70; O 175: 1.61 0.74 0.19; In 11: 0.95 1.13 -1.88; In 2: -2.07 -1.58 -0.42; O 74: -1.19 1.82 1.59; In 7: -1.99 1.83 -0.31; In 57: 0.78 2.40 1.30; O 116: 1.63 -2.22 0.87; O 129: 0.15 2.86 -0.80; O 151: 1.30 -0.97 -2.62; In 18: 1.41 -2.56 -1.16; O 110: -0.63 -2.78 -1.78; O 133: -2.53 -1.10 1.94; O 130: -3.45 0.23 -0.25; In 45: 3.56 1.08 0.68; In 8: -2.05 0.73 3.12; O 81: -1.85 -3.39 0.61", "about_this_form": ["A wider search in r²SCAN has since found a lower form at this site and charge."], "O": "atom 112", "is": "a hydroxyl's O", "neighbours_(and_how_many_O_each_metal_has)": "In at 2.14 Å (6 O), In at 2.25 Å (6 O), In at 2.30 Å (6 O); H at 0.989 Å", "from_the_defect_Å": 0.99, "in_the_perfect_film": "In at 2.12 Å (6 O), In at 2.15 Å (6 O), In at 2.15 Å (6 O), In at 2.49 Å (6 O)", "moved_from_there_Å": 0.91, "initial-state_shift_in_r²SCAN_eV": 1.18, "of_which_the_change_from_the_perfect_film_eV": 1.21, "absorption_in_the_perfect_film": {"cross-section_in_Mb_at_every_0.5_eV_from_528_eV": {"r²SCAN, whole hole": "0.00 0.00 0.00 0.00 0.02 0.08 0.21 0.38 0.55 0.72 0.85 0.84 0.72 0.66 0.62 0.57 0.56 0.56 0.64 0.77 0.82 0.79 0.76 0.70 0.61 0.55 0.53 0.52 0.49 0.43 0.35 0.30 0.28 0.29 0.28 0.27 0.26 0.27 0.28 0.28 0.27", "r²SCAN, half a hole": "0.00 0.00 0.00 0.01 0.05 0.13 0.25 0.40 0.61 0.86 0.93 0.81 0.77 0.78 0.70 0.65 0.63 0.63 0.74 0.88 0.94 0.95 0.92 0.84 0.76 0.72 0.74 0.73 0.65 0.51 0.42 0.38 0.37 0.35 0.32 0.31 0.31 0.32 0.32 0.29 0.30", "LAK, whole hole": "0.00 0.00 0.00 0.01 0.03 0.11 0.25 0.39 0.53 0.66 0.78 0.79 0.70 0.67 0.64 0.58 0.54 0.54 0.62 0.74 0.78 0.75 0.72 0.67 0.60 0.54 0.52 0.52 0.49 0.43 0.35 0.30 0.28 0.28 0.27 0.26 0.25 0.26 0.28 0.27 0.26"}, "peaks_in_eV_(and_Mb)": {"r²SCAN, whole hole": "533.2 (0.87), 537.9 (0.82)", "r²SCAN, half a hole": "532.8 (0.94), 538.4 (0.95)", "LAK, whole hole": "533.3 (0.80), 537.9 (0.79)"}, "edge_eV": {"r²SCAN, whole hole": 531.13, "r²SCAN, half a hole": 530.99, "LAK, whole hole": 531.01}, "mean_energy_eV": {"r²SCAN, whole hole": 538.15, "r²SCAN, half a hole": 538.28, "LAK, whole hole": 538.14}}, "absorption_with_the_defect": {"cross-section_in_Mb_at_every_0.5_eV_from_528_eV": {"r²SCAN, whole hole": "0.00 0.00 0.00 0.00 0.00 0.00 0.00 0.00 0.01 0.04 0.13 0.30 0.55 0.76 0.81 0.88 1.05 1.11 0.99 0.84 0.86 0.97 0.94 0.82 0.77 0.82 0.80 0.69 0.62 0.57 0.49 0.40 0.36 0.35 0.36 0.36 0.35 0.33 0.32 0.34 0.37", "r²SCAN, half a hole": "0.00 0.00 0.00 0.00 0.00 0.00 0.00 0.01 0.03 0.08 0.16 0.28 0.46 0.63 0.74 0.80 0.87 0.85 0.77 0.75 0.77 0.85 1.02 1.07 1.06 1.11 1.08 0.97 0.95 0.85 0.66 0.53 0.48 0.47 0.47 0.46 0.44 0.41 0.41 0.45 0.43", "LAK, whole hole": "0.00 0.00 0.00 0.00 0.00 0.00 0.00 0.00 0.01 0.03 0.12 0.28 0.52 0.74 0.83 0.94 1.10 1.10 0.96 0.81 0.79 0.90 0.89 0.77 0.71 0.77 0.80 0.70 0.62 0.57 0.50 0.42 0.36 0.35 0.36 0.37 0.36 0.33 0.32 0.34 0.37"}, "peaks_in_eV_(and_Mb)": {"r²SCAN, whole hole": "536.4 (1.12), 538.6 (0.97), 540.7 (0.83)", "r²SCAN, half a hole": "536.1 (0.87), 540.6 (1.12)", "LAK, whole hole": "536.2 (1.13), 538.7 (0.91), 540.8 (0.81)"}, "edge_eV": {"r²SCAN, whole hole": 533.38, "r²SCAN, half a hole": 533.38, "LAK, whole hole": 533.42}, "mean_energy_eV": {"r²SCAN, whole hole": 539.42, "r²SCAN, half a hole": 540.05, "LAK, whole hole": 539.44}}, "change_from_the_perfect_film_eV": {"edge": {"r²SCAN, whole hole": 2.25, "r²SCAN, half a hole": 2.39, "LAK, whole hole": 2.41}, "mean energy": {"r²SCAN, whole hole": 1.27, "r²SCAN, half a hole": 1.77, "LAK, whole hole": 1.3}}, "run_times": ["r²SCAN ground state, with core levels and field gradients, in VASP, 2 runs (177 to 178 atoms): 445 to 793 s each on 16 vCPUs (AMD EPYC).", "r²SCAN single point with a core hole, and its absorption at that density, in VASP, 2 runs (177 to 178 atoms): 2,368 to 3,081 s each on 16 vCPUs (AMD EPYC, Intel Xeon).", "r²SCAN single point with half a core hole, and its absorption at that density, in VASP, 2 runs (177 to 178 atoms): 1,995 to 2,871 s each on 16 vCPUs (AMD EPYC).", "LAK single point with a core hole, and its absorption at that density, in VASP, 2 runs (177 to 178 atoms): 1,840 to 2,551 s each on 16 vCPUs (AMD EPYC).", "LAK ground state, with core levels and field gradients, in VASP, 2 runs (177 to 178 atoms): 716 to 1,143 s each on 16 vCPUs (AMD EPYC, Intel Xeon)."]}